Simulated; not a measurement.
{"property": "how strain changes a hop's barrier", "host": "β-Ga2O3", "formula": "Ga2O3", "defect": "Zr on a site of Ga paired with a vacancy of Ga", "symbol": "Zr_Ga–v_Ga", "method": "Plane-wave PAW DFT, in a supercell of 170 sites with one k-point away from Γ, Gaussian smearing of 0.01 eV and no symmetry, at 0 K and without vibrations, dispersion or spin–orbit coupling. The starts are the lowest form and the highest saddle of the lowest path for long-range travel that a search with elastic bands had found in r²SCAN, without strain and with an older build. That path keeps the vacancy within 4.5 Å of the guest. r²SCAN relaxed the atoms to 0.005 eV/Å without strain, and to 0.01 at each strain of the series. The saddle, to twice those forces, came from a minimum-mode search that tested its curvature and order once but not its ends, and was mostly followed by relaxations across that mode and our own Newton steps along it. HSE06 and PBEsol each moved the atoms again, without strain. Each method has its own lattice and elastic constants, and its cutoff's middle is 570 eV in r²SCAN, 510 eV in HSE06 and 510 eV in PBEsol. Each relaxed cell was searched for lower electronic states. A strained one starts from the unstrained structure and magnetic order, so another form may come lower under strain. Dipoles come from the stress less the perfect supercell's, averaged over the defect's own symmetry. Charged formation energies have Kumagai and Oba's correction, with r²SCAN's static permittivity and its slope in the strain. Their dipoles take the band edge's own slope, in place of the program's estimated offset. A barrier is a plain difference of energies.", "known_error": "This kind missed its check against measurements. The main methods missed five measured migration volumes, all small, by 93% of their mean size on average. Only one was in a host with a gap, germanium, where r²SCAN has the right sign but over twice the size. No saddle's anisotropy was checked. A migration volume can depend on the supercell's size, mostly in oxides and Ge. In r²SCAN a larger supercell changed 13 of 77 migration volumes by over 10% and 0.5 Å³, with a median of 19% among those. Ten of them were among the 32 in oxides, and two among the five in Ge.", "definitions": "Strain and stress are positive in tension. The conventional cell's a lies along x and its b in the plane of x and y, and tensors are listed as xx, yy, zz, yz, xz and xy. The elastic dipole is minus the formation energy's slope in the strain, with the atoms' chemical potentials fixed. The relaxation volume is that energy's slope in the pressure, where 1 Å³ is 6.24 meV/GPa. It's the crystal's change of volume at a fixed number of sites. An atom's listed neighbours are only its nearest, and may leave out bonds that are over about a tenth longer. So these volumes and the series leave out the new site that a vacancy's atom may take elsewhere, which its formation volume and enthalpy would include. A charged defect's values depend on where its electrons go, and have the Fermi level tied to the valence band's top unless they name the conduction band. Where a strain splits either edge, dipoles and slopes take its mean. The barrier is the saddle's energy over the lowest form's, which needn't lie beside it, and leaves out the defect's formation. The migration dipole is the saddle's less the mean over the lowest form's orientations, and a positive migration volume means that pressure raises the barrier. Under biaxial strain the crystal is a film on the named plane with a free face, and under uniaxial stress a bar along the named direction with free sides, both by linear elasticity.", "notes": ["In the search its energy depended noticeably on the supercell's size.", "Another saddle on the path lay within 0.15 eV of this one, and could become the highest under strain.", "This charge needn't be the stable one at a given Fermi level.", "The series changes the barrier by more than the margin at which the search met another form. No such rival was strained, so at the larger strains this needn't be the barrier to travel.", "Without strain, one such path runs only along one line, or any equivalent one, and the search found none as low that spreads further."], "host_crystal": {"space_group": "C2/m", "a_b_c_Å": {"r²SCAN": [12.256, 3.04, 5.809], "HSE06": [12.279, 3.042, 5.808], "PBEsol": [12.279, 3.047, 5.81]}, "β_in_r²SCAN_degrees": 103.8, "volume_per_atom_Å3": {"r²SCAN": 10.51, "HSE06": 10.53, "PBEsol": 10.56}, "bulk_modulus_GPa": {"r²SCAN": 181, "HSE06": 181, "PBEsol": 168}, "elastic_constants_in_r²SCAN_GPa": {"C11": 243, "C12": 126, "C13": 138, "C15": -20, "C22": 355, "C23": 84, "C25": 13, "C33": 355, "C35": 9, "C44": 55, "C46": 19, "C55": 74, "C66": 99}, "band_gap_eV": {"r²SCAN": 3.02, "HSE06": 4.19, "PBEsol": 2.23}, "gap_under_pressure_meV_per_GPa": {"r²SCAN": 45.0, "HSE06": 46.3, "PBEsol": 45.6}}, "lowest_form": {"charge": -2, "net_spin_μB": 0, "structure_in_r²SCAN": {"point_group_within_0.1_Å": "2/m", "in_words": "One Zr lies between the sites, with 6 O at 2.05 to 2.10 Å and 4 Ga at 2.92 Å. A site of Ga, which in the perfect crystal has 4 neighbours at a mean 1.84 Å, is empty, with 4 O at 1.91 to 1.99 Å from its middle. A second has the same distances.", "nearest_atoms_Å": ["Zr 0.00 0.00 0.00", "O 0.28 1.53 -1.41", "O -0.28 -1.53 1.41", "O -0.28 1.53 1.40", "O 0.28 -1.53 -1.40", "O -1.90 0.01 -0.75", "O 1.91 -0.01 0.75", "O -2.80 -0.01 2.56", "O 2.79 0.01 -2.56", "Ga -1.59 1.57 -1.89", "Ga 1.59 -1.57 1.89", "Ga 1.60 1.56 1.88", "Ga -1.60 -1.56 -1.88"]}, "Bader_charges_and_volumes_in_r²SCAN": "Zr +2.68 e and 9.7 Å³; the perfect host's Ga +1.99 e and 7.7 Å³; the perfect host's O -1.33 e and 12.4 Å³", "elastic_dipole_eV": {"r²SCAN": [12.8, 3.1, 15.1, 0.0, 4.9, 0.0], "HSE06": [13.1, 2.8, 15.9, 0.0, 4.2, 0.0], "PBEsol": [11.8, 2.4, 13.4, 0.0, 4.3, 0.0]}, "relaxation_volume_Å3": {"r²SCAN": 9.6, "HSE06": 9.8, "PBEsol": 9.3}, "relaxation_volume_with_the_Fermi_level_at_the_conduction_band_Å3": {"r²SCAN": -4.9, "HSE06": -5.1, "PBEsol": -5.3}}, "saddle": {"charge": -2, "net_spin_μB": 0, "structure_in_r²SCAN": {"point_group_within_0.1_Å": "m", "in_words": "One Zr lies between the sites, with 4 O at 1.89 to 2.10 Å. One O has 1 Ga at 1.82 Å and 1 Zr at 1.89 Å, and lies 0.61 Å from a site of O, which in the perfect crystal has 3 neighbours at a mean 1.91 Å. A site of Ga, which in the perfect crystal has 6 neighbours at a mean 2.00 Å, is empty, with 6 O at 2.00 to 2.40 Å from its middle. A site of Ga, which in the perfect crystal has 6 neighbours at a mean 2.00 Å, is empty, with 3 O at 2.00 to 2.06 Å and 3 O at 2.25 to 2.40 Å from its middle. The host's other largest moves are O by 0.45 Å and Ga by 0.35 Å.", "nearest_atoms_Å": ["O -0.69 -0.01 1.17", "Zr 0.47 0.00 -0.33", "Ga 0.20 -0.01 2.75", "O 0.26 0.00 -2.27", "O -1.75 -1.42 -1.17", "O -1.74 1.43 -1.18", "O 2.06 -1.34 -0.01", "O 2.06 1.33 -0.02", "O -0.39 3.11 0.80", "O -0.40 -3.11 0.82", "O 0.27 -3.18 -1.89", "O 0.28 3.19 -1.91", "Ga 3.34 0.00 0.32"]}, "Bader_charges_and_volumes_in_r²SCAN": "Zr +2.64 e and 11.6 Å³; O -1.26 e and 13.3 Å³", "elastic_dipole_eV": {"r²SCAN": [9.9, 1.4, 27.3, 0.0, -4.2, 0.0], "HSE06": [10.7, 2.4, 28.6, 0.0, -3.9, 0.0], "PBEsol": [8.6, 0.9, 24.7, 0.0, -4.1, 0.0]}, "relaxation_volume_Å3": {"r²SCAN": 10.6, "HSE06": 11.7, "PBEsol": 10.0}, "relaxation_volume_with_the_Fermi_level_at_the_conduction_band_Å3": {"r²SCAN": -3.8, "HSE06": -3.2, "PBEsol": -4.6}}, "hop": {"largest_moves_between_its_ends": "Zr by (0.0, 2.6, 0.0) Å", "barrier_eV": {"r²SCAN": 2.17, "HSE06": 2.31, "PBEsol": 2.24}, "migration_dipole_eV": {"r²SCAN": [-2.9, -1.6, 12.3, 0.0, -9.0, 0.0], "HSE06": [-2.4, -0.3, 12.7, 0.0, -8.0, 0.0], "PBEsol": [-3.2, -1.5, 11.3, 0.0, -8.4, 0.0]}, "migration_volume_Å3": {"r²SCAN": 1.1, "HSE06": 1.9, "PBEsol": 0.7}, "slopes_of_the_barrier": {"meV_per_%_of_biaxial_strain": {"(0 0 1)": {"r²SCAN": 137, "HSE06": 114, "PBEsol": 134}}, "meV_per_%_of_strain_under_uniaxial_stress": {"[1 0 0]": {"r²SCAN": 97, "HSE06": 90, "PBEsol": 96}}}, "classical_rates_with_an_assumed_prefactor_of_1e13_per_s": {"at_400_°C": {"log10_of_hops_per_s": {"r²SCAN": -3.3, "HSE06": -4.3, "PBEsol": -3.7}, "factor_at_1_GPa_of_pressure": {"r²SCAN": 0.89, "HSE06": 0.81, "PBEsol": 0.93}, "range_of_the_methods_in_decades": 1.0}, "at_1000_°C": {"log10_of_hops_per_s": {"r²SCAN": 4.4, "HSE06": 3.9, "PBEsol": 4.1}, "factor_at_1_GPa_of_pressure": {"r²SCAN": 0.94, "HSE06": 0.9, "PBEsol": 0.96}, "range_of_the_methods_in_decades": 0.5}}}, "agreement_of_the_methods": "Each of the defect's volumes and slopes has 3 methods. Of the 7 that aren't close to zero, they agree on every sign, and their range is a median 14% of the largest size.", "series_in_r²SCAN": {"hydrostatic_pressure": {"volume_change_%": [-1.5, 0.0, 1.5], "pressure_GPa": [2.8, 0.0, -2.63], "lowest_form": {"mean_distance_from_Zr_to_its_6_nearest_O_Å": [2.073, 2.079, 2.084], "mean_distance_from_an_empty_site_of_Ga_to_its_neighbours_Å": [1.928, 1.946, 1.965]}, "saddle": {"mean_distance_from_Zr_to_its_4_nearest_O_Å": [2.012, 2.01, 2.006], "mean_distance_from_an_empty_site_of_Ga_to_its_neighbours_less_any_that_has_left_its_site_Å": [2.156, 2.174, 2.194]}, "barrier_eV": [2.186, 2.172, 2.149]}, "biaxial_strain_on_(0 0 1)": {"strain_%": [-2.0, -1.0, 0.0, 1.0, 2.0], "stress_GPa": [-6.97, -3.54, 0.0, 3.55, 7.05], "volume_change_per_unit_strain": 1.37, "lowest_form": {"mean_distance_from_Zr_to_its_6_nearest_O_Å": [2.068, 2.073, 2.079, 2.085, 2.091], "mean_distance_from_an_empty_site_of_Ga_to_its_neighbours_Å": [1.918, 1.931, 1.946, 1.962, 1.978]}, "saddle": {"mean_distance_from_Zr_to_its_4_nearest_O_Å": [2.013, 2.013, 2.01, 2.004, 1.999], "mean_distance_from_an_empty_site_of_Ga_to_its_neighbours_less_any_that_has_left_its_site_Å": [2.14, 2.156, 2.174, 2.195, 2.218]}, "barrier_eV": [1.875, 2.028, 2.172, 2.3, 2.407]}, "uniaxial_stress_along_[1 0 0]": {"strain_%": [-1.0, 0.0, 1.0], "stress_GPa": [-1.54, 0.0, 1.56], "volume_change_per_unit_strain": 0.38, "lowest_form": {"mean_distance_from_Zr_to_its_6_nearest_O_Å": [2.079, 2.079, 2.079], "mean_distance_from_an_empty_site_of_Ga_to_its_neighbours_Å": [1.942, 1.946, 1.95]}, "saddle": {"mean_distance_from_Zr_to_its_4_nearest_O_Å": [2.013, 2.01, 2.006], "mean_distance_from_an_empty_site_of_Ga_to_its_neighbours_less_any_that_has_left_its_site_Å": [2.17, 2.174, 2.179]}, "barrier_eV": [2.072, 2.172, 2.265]}}, "run_times": ["r²SCAN relaxation and search for lower states of the perfect supercell, in the DFT code (170 atoms): 139 s on 8 vCPUs (AMD EPYC).", "r²SCAN relaxation and search for lower states, in the DFT code (169 atoms): 948 s on 8 vCPUs (Intel Xeon).", "r²SCAN relaxations and searches for lower states under strain of the perfect supercell, in the DFT code, 3 runs (170 atoms): 254 to 506 s each on 8 vCPUs (AMD EPYC).", "r²SCAN relaxations and searches for lower states under strain, in the DFT code (169 atoms): 3,866 s on 8 vCPUs (Intel Xeon).", "r²SCAN saddle search and search for lower states, in the DFT code (169 atoms): 2,633 s on 8 vCPUs (Intel Xeon).", "r²SCAN saddle searches and searches for lower states under strain, in the DFT code (169 atoms): 4,029 s on 8 vCPUs (Intel Xeon).", "HSE06 relaxation and search for lower states of the perfect supercell, in the DFT code (170 atoms): 29 s on one H200.", "HSE06 relaxation and search for lower states, in the DFT code (169 atoms): 1,648 s on 16 vCPUs (Intel Xeon).", "HSE06 saddle search and search for lower states, in the DFT code (169 atoms): 2,110 s on 16 vCPUs (AMD EPYC 9755).", "PBEsol relaxation and search for lower states of the perfect supercell, in the DFT code (170 atoms): 99 s on 8 vCPUs (AMD EPYC).", "PBEsol relaxation and search for lower states, in the DFT code (169 atoms): 275 s on 8 vCPUs (Intel Xeon).", "PBEsol saddle search and search for lower states, in the DFT code (169 atoms): 285 s on 8 vCPUs (Intel Xeon)."]}